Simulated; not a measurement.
{"formula": "CsGeB3O7", "space_group": "Pna2_1", "property": "refractive index and optical absorption", "method": {"name": "r²SCAN by independent particles, moved to HSE06's gap, without excitons, local fields, phonons or spin–orbit coupling", "program": "dft", "known_error": "In our tests on 54 crystals with direct gaps over 1.2 eV, it missed the refractive index measured below the gap by 3% on average, while Abbe numbers were about a quarter too high, and absorption near the edge was often only half the measured."}, "notes": ["The onsets share the error of HSE06's gap. In our tests on 19 crystals other than halides to which it gave over 6 eV, HSE06 missed the measured gap, mostly an edge of absorption, by 0.65 eV on average, and was usually too narrow.", "The remaining notes are on the crystal's structure and ground state.", "The gap in r²SCAN is typically 20 to 30% too narrow, by our tests."], "structure": {"cell": {"a": 9.58, "b": 9.855, "c": 7.018}, "sites": [["Cs", "4a", 0.0035, 0.1723, 0], ["Ge", "4a", 0.2275, 0.3891, 0.4876], ["B", "4a", 0.0411, 0.718, 0.9531], ["B", "4a", 0.1517, 0.5644, 0.1919], ["B", "4a", 0.1733, 0.509, 0.8612], ["O", "4a", 0.0744, 0.6741, 0.1477], ["O", "4a", 0.0932, 0.6159, 0.8129], ["O", "4a", 0.1043, 0.8507, 0.9147], ["O", "4a", 0.1095, 0.2625, 0.4307], ["O", "4a", 0.1856, 0.5459, 0.3802], ["O", "4a", 0.1997, 0.4767, 0.0523], ["O", "4a", 0.2356, 0.4222, 0.7346]], "relaxed_in": "r²SCAN", "starting_structure": "a measured one from the Crystallography Open Database"}, "values": {"refractive_index_at_long_wavelengths": 1.58, "electronic_permittivity": 2.5, "refractive_index_at_589_nm": 1.59, "refractive_index_at_589_nm_by_polarisation": {"along a": 1.58, "along b": 1.6, "along c": 1.6}, "birefringence_at_long_wavelengths": 0.022, "birefringence_at_589_nm": 0.022, "abbe_number": 73, "onset_of_direct_absorption_at_1_per_μm_eV": 7.31, "onset_above_band_gap_eV": 0.6, "onset_of_direct_absorption_at_10_per_μm_eV": 7.98, "direct_absorption_at_589_nm_per_μm": 0, "efficiency_of_an_ideal_solar_cell_0.5_μm_thick_by_direct_absorption_percent": 0.0}, "ground_state": {"method": "r²SCAN", "program": "dft", "energy_above_hull_meV_per_atom": 0, "magnetic_order": "none"}, "notes_on_the_results": {"notes": ["Every transition is moved up by 1.20 eV, which makes the least direct gap 6.72 eV, as in HSE06. That is also its band gap.", "The transition across r²SCAN's least direct gap, at Γ, is forbidden or nearly so: its Kane energy 2|p|²/m is under 0.01 eV. The first transition at that point whose mean Kane energy is 1 eV or more lies 0.57 eV higher.", "Direct absorption that is under 1 per μm, but can still matter in a thick piece, begins at the least direct gap of 6.72 eV.", "Some polarisation reaches 1 per μm at 7.29 eV, and at 7.43 eV all of them do, a spread of 0.14 eV. By axis, it is first reached at 7.43 eV along a, 7.42 eV along b and 7.29 eV along c.", "Up to 14 eV, the mean ε₂, smoothed by 0.1 eV, has peaks of 2.6 at 10.4 eV and 2.2 at 12.9 eV."]}, "run_times": {"this_property": ["HSE06 single point with band energies (48 atoms, 12 k-points, bands at 6 k-points): 4.5 min on 32 vCPUs (Intel Xeon).", "r²SCAN single point with independent-particle optics, 2 runs (48 atoms, 24 k-points): 24 s (1 k-point for the optics, 98 empty bands) and 5.2 min (152 empty bands, k·p interpolation between the k-points) on 16 vCPUs (AMD EPYC).", "Together these used 3.9 vCPU-hours."]}}